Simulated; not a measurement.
{"formula": "LiAlSi", "space_group": "F-43m", "property": "Seebeck coefficient against doping and temperature", "of": {"carriers": "holes"}, "method": {"name": "Boltzmann equation at a constant relaxation time, on r²SCAN's bands with spin–orbit coupling", "program": "The DFT code and BoltzTraP2 26.3.1", "known_error": "In our tests on 18 doped crystals with gaps under 1 eV in r²SCAN, it missed 76 measured coefficients by 24 μV/K in the median, and nine in ten by under 100."}, "notes": ["BoltzTraP2 interpolated the bands from 261 k-points that symmetry leaves distinct, and misses further points near the edges by about 2 meV.", "Each mass is that of one parabolic band with as many holes and the same conductivity or Seebeck coefficient. Those are of the holes alone, and count the undoped crystal's own among them.", "While one sign of carrier conducts, the coefficient depends on how the relaxation time changes with energy, and not on its length. The second set of values has scattering in proportion to the density of states, which in doped crystals missed measurements by more, nearly always falling short, and sometimes had the wrong sign.", "The highest power factor is sought among the dopings of 10¹⁷ to 10²¹ per cm³ that give the coefficient the carriers' own sign, and leave the Fermi level within 0.5 eV of the gap.", "Doping only moves the Fermi level in the static crystal's bands, which is crude at 10²¹ per cm³. Phonon drag and polarons are left out, and whether the crystal can be so doped or so heated isn't calculated."], "caution": "Some of these results are doubtful; see the notes after them.", "values": {"net_doping_per_cm3": [1e+18, 1e+19, 1e+20, 1e+21], "seebeck_coefficient_microvolt_per_K": {"300 K": [494, 303, 128, 31], "600 K": [110, 330, 200, 61], "900 K": [51, 140, 235, 89]}, "seebeck_coefficient_with_scattering_by_density_of_states_microvolt_per_K": {"300 K": [423, 241, 92, 16], "600 K": [-40, 239, 156, 34], "900 K": [-54, 21, 178, 53]}, "conductivity_over_relaxation_time_1e18_per_ohm_m_s": {"300 K": [0.11, 1.1, 10, 88], "600 K": [0.56, 1.2, 10, 86], "900 K": [2.6, 2.8, 9.9, 85]}, "undoped_seebeck_coefficient_microvolt_per_K": {"300 K": 41, "600 K": 42, "900 K": 40}, "undoped_seebeck_coefficient_with_scattering_by_density_of_states_microvolt_per_K": {"300 K": -160, "600 K": -95, "900 K": -61}, "undoped_conductivity_over_relaxation_time_1e18_per_ohm_m_s": {"300 K": 0.01, "600 K": 0.55, "900 K": 2.6}, "undoped_carriers_of_each_sign_per_cm3": {"300 K": 4.8e+16, "600 K": 2.7e+18, "900 K": 1.4e+19}, "fermi_level_below_the_valence_band_top_eV": {"300 K": [-0.08, -0.01, 0.07, 0.33], "600 K": [-0.15, -0.09, 0.04, 0.33], "900 K": [-0.17, -0.14, 0.0, 0.31]}, "conductivity_mass_in_electron_masses": {"300 K": [0.26, 0.27, 0.27, 0.32], "600 K": [0.28, 0.28, 0.28, 0.33], "900 K": [0.29, 0.29, 0.29, 0.33]}, "seebeck_mass_in_electron_masses": {"300 K": [1.0, 1.0, 1.1, 1.0], "600 K": [1.0, 1.0, 1.0, 1.0], "900 K": [1.0, 1.0, 1.0, 1.0]}, "highest_power_factor_over_relaxation_time_1e10_W_per_m_K2_s": {"300 K": 17, "600 K": 44, "900 K": 75}, "doping_at_that_power_factor_per_cm3": {"300 K": 9e+19, "600 K": 2e+20, "900 K": 4e+20}, "seebeck_coefficient_at_that_power_factor_microvolt_per_K": {"300 K": 138, "600 K": 144, "900 K": 141}, "gap_of_these_bands_eV": 0.3}, "structure": {"cell": {"a": 5.918}, "sites": [["Li", "4a", 0, 0, 0], ["Al", "4b", 0.5, 0.5, 0.5], ["Si", "4c", 0.25, 0.25, 0.25]], "relaxed_in": "r²SCAN", "starting_structure": "a measured one from the Crystallography Open Database"}, "ground_state": {"method": "r²SCAN", "program": "dft", "energy_above_hull_meV_per_atom": 0, "magnetic_order": "none"}, "notes_on_the_results": {"notes": ["The undoped crystal's own electrons and holes change the coefficient by 10 μV/K or more up to 10¹⁹ per cm³ at 600 K and up to 10²⁰ at 900 K, and the second set's often at heavier doping and lower temperature too. Those values hang on the gap, and on giving electrons and holes the same relaxation time. r²SCAN usually makes a gap too narrow. HSE06 gives these bands a gap of 0.47 eV.", "The bands have a gap of 0.30 eV, against a gap of 0.31 eV without spin–orbit coupling.", "Within 0.3 eV of their top, the valence bands have maxima at Γ (one valley, shared by 2 bands) and at Γ (one valley, 0.04 eV lower).", "The undoped values hang on the gap, and the coefficient above all on the assumption that electrons and holes have the same relaxation time. At 300, 600 and 900 K the two sets disagree even in its sign, so the bands alone don't settle it. At 300 K they hold only for a perfect crystal, since a real one's defects can outnumber so few carriers.", "The remaining notes are on the crystal's structure and ground state.", "In r²SCAN, a gap as narrow as this crystal's is often half the real one, or less."]}, "run_times": {"this_property": ["r²SCAN+SOC single point with band energies, 4 runs (3 atoms, 7×7×7 k-mesh): from 6 s (bands at 35 k-points) to 10 s (bands at 75 k-points) on 4 vCPUs, summing to 29 s.", "BoltzTraP2, band interpolation and Boltzmann transport (3 atoms, 10 bands, 261 irreducible k-points): 25 s on 4 vCPUs (AMD EPYC).", "BoltzTraP2, band interpolation and search for valleys (3 atoms, 10 bands, 261 irreducible k-points): 31 s on 4 vCPUs (AMD EPYC).", "Together these used 5.7 vCPU-minutes."]}}